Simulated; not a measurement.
{"formula": "Bi14MoO24", "space_group": "P1", "property": "effective masses", "method": {"name": "r²SCAN without spin–orbit coupling or phonons, as the bare bands' conductivity masses, averaged over each edge's carriers at 300 K", "program": "The DFT code and BoltzTraP2 26.3.1"}, "notes": ["A carrier's mass is the harmonic mean over directions.", "The distance to the next band is the least at one k-point, among the states within 0.1 eV of the edge.", "Spin–orbit coupling on its heavy atoms can change the masses markedly.", "Coordinates of k are in the reciprocal axes of the conventional cell.", "The remaining notes are on the crystal's structure and ground state.", "With spin–orbit coupling a gap in r²SCAN is usually too narrow, so it needn't be nearer the real one than the gap without."], "caution": "Some of these results are doubtful; see the notes after them.", "structure": {"cell": {"a": 8.767, "b": 8.793, "c": 10.585, "alpha": 65.77, "beta": 65.8, "gamma": 89.85}, "sites": [["Bi", "1a", 0, 0, 0], ["Bi", "1a", 0.0249, 0.4947, 0.6617], ["Bi", "1a", 0.1157, 0.9342, 0.3539], ["Bi", "1a", 0.1979, 0.4081, 0.9973], ["Bi", "1a", 0.25, 0.8349, 0.6611], ["Bi", "1a", 0.3368, 0.339, 0.3229], ["Bi", "1a", 0.4061, 0.8055, 0.0034], ["Bi", "1a", 0.5345, 0.7504, 0.318], ["Bi", "1a", 0.5992, 0.2128, -0.0007], ["Bi", "1a", 0.6788, 0.7156, 0.6681], ["Bi", "1a", 0.745, 0.1459, 0.3212], ["Bi", "1a", 0.8145, 0.6225, 0.9784], ["Bi", "1a", 0.9042, 0.0591, 0.6675], ["Bi", "1a", 0.942, 0.5545, 0.3175], ["Mo", "1a", 0.4839, 0.3031, 0.6315], ["O", "1a", 0.0099, 0.8743, 0.8229], ["O", "1a", 0.0727, 0.5807, 0.816], ["O", "1a", 0.0896, 0.399, 0.4183], ["O", "1a", 0.1386, 0.7688, 0.1698], ["O", "1a", 0.1646, 0.0316, 0.5088], ["O", "1a", 0.226, 0.7328, 0.5081], ["O", "1a", 0.2713, 0.209, 0.6973], ["O", "1a", 0.2882, 0.2733, 0.1709], ["O", "1a", 0.3545, 0.6484, 0.9067], ["O", "1a", 0.4717, 0.9462, 0.1619], ["O", "1a", 0.4674, 0.6065, 0.1565], ["O", "1a", 0.4873, 0.4663, 0.6887], ["O", "1a", 0.581, 0.3951, 0.4268], ["O", "1a", 0.5886, 0.9032, 0.4164], ["O", "1a", 0.5984, 0.1497, 0.7002], ["O", "1a", 0.645, 0.2733, 0.1527], ["O", "1a", 0.711, 0.8171, 0.8247], ["O", "1a", 0.769, 0.516, 0.8177], ["O", "1a", 0.7994, 0.7841, 0.1472], ["O", "1a", 0.8468, 0.1549, 0.9057], ["O", "1a", 0.8663, 0.9766, 0.5079], ["O", "1a", 0.9229, 0.6742, 0.5084], ["O", "1a", 0.9603, 0.0917, 0.1755], ["O", "1a", 0.9832, 0.4619, 0.1449]], "relaxed_in": "r²SCAN", "starting_structure": "a calculated one from the Materials Project"}, "values": {"electron_mass_mₑ": 1.3, "electron_masses_by_direction_mₑ": {"at 13° from the normal to the ab plane": 0.83, "at 13° from [1−10]": 1.4, "at 6° from [110]": 3.0}, "electron_density_of_states_mass_mₑ": 1.7, "effective_density_of_conduction_states_at_300_K_per_cm3": 5.6e+19, "conduction_bottom_at": "zone-boundary point k = (0.5, −0.5, 0)", "distance_to_the_next_conduction_band_eV": 0.13, "hole_mass_mₑ": 6.0, "hole_masses_by_direction_mₑ": {"at 4° from b": 4.5, "at 8° from a": 6.6, "at 8° from the normal to the ab plane": 8.2}, "hole_density_of_states_mass_mₑ": 6.6, "effective_density_of_valence_states_at_300_K_per_cm3": 4.2e+20, "valence_top_at": "near k = (0.01, 0.02, 0.24)", "distance_to_the_next_valence_band_eV": 0.01}, "ground_state": {"method": "r²SCAN", "program": "dft", "energy_above_hull_meV_per_atom": 0, "magnetic_order": "none"}, "notes_on_the_results": {"notes": ["The remaining notes are on the crystal's structure and ground state.", "The ground state's band edges weren't searched for again with spin–orbit coupling, so its gap with that may be too wide.", "Without spin–orbit coupling, a wide gap in r²SCAN of an oxide of Bi is typically within about 10% of the measured edge of absorption."], "on_the_method": {"known_error": "We have no test on bands as narrow as its holes', whose masses depend strongly on the functional, and whose real carriers often hop as small polarons."}}, "run_times": {"this_property": ["r²SCAN single point with band energies, 3 runs (39 atoms, 3×3×3 k-mesh): from 48 s (bands at 51 k-points) to 3.5 min (bands at 320 k-points) on 16 vCPUs (AMD EPYC), summing to 6.9 min.", "r²SCAN single point with band energies, 2 runs (39 atoms, 3×3×3 k-mesh): 9 s (bands at 268 k-points) and 9 s (bands at 294 k-points) on one H100 GPU.", "r²SCAN single point with band energies (39 atoms, 3×3×3 k-mesh, bands at 1 k-point): 84 s on 4 vCPUs (Intel Xeon Platinum 8488C).", "BoltzTraP2, band interpolation and Boltzmann transport (39 atoms, 13 bands, 573 irreducible k-points): 6 s on 4 vCPUs (AMD EPYC).", "Together these used 1.9 vCPU-hours and 18 s of an H100."]}}